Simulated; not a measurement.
{"material": "Fm-3m Ag(100) on Pa-3 CuS₂(100)", "family": "joints between two conductors", "design": {"substrate": "CuS2", "film": "Ag", "fit": 1}, "method": "One abrupt interface between two stoichiometric slabs in vacuum, at 0 K, with the film strained to the substrate. Indices are on the axes of each space group's standard setting. Each crystal was relaxed beforehand in r²SCAN+rVV10 in VASP. The learned potential PET-MAD ranked its faces and endings, and with D3 chose the arrangement, and but for magnetic metals and some other magnets set the film's thinning and inner displacements and each slab's far face, which DFT holds as they are. r²SCAN+rVV10 in our DFT code (PAW, 480 eV, dipole correction) relaxed up to 6 Å on each side of the interface, and the same atoms of each slab alone, for up to three pairs of endings. The values are those of the pair with the highest work of separation less the cost of its two cuts, which is the potential's less what the bare slabs gain in DFT.", "check_against_measurements": {"summary": "The works were compared with published values for 30 pairs. The 6 pairs of solid elements, whose values rest on estimated surface energies, were 0.27 J/m² off (root mean square), but the 24 of a metal on a carbide, nitride or boride, mostly measured as liquid drops and then raised by 28% (the median by which the solid metals' calculated surface energies exceed their liquids' measured surface tensions), were 1.3 J/m² too high on average, and their differences hardly beat predicting none (1.15 against 1.26 J/m²). The work functions of 41 faces, nearly all of elements, were 0.31 eV off, and 0.11 eV too low on average. Works between other compounds, and the distance, are unchecked. About a fifth of the library was added after this comparison: most of its magnets, ordered alloys and semimetals, every crystal of over 24 atoms, and those with Pr, Nd or a noble gas.", "properties": {"work of separation": {"bar": "missed, with an error in a change of 1.18 J/m², against a bar of 0.45 and 1.44 for predicting no change", "least_change_taken_as_resolved": "1.45 J/m²"}, "contact potential": {"bar": "missed, with an error in a change of 0.41 eV, against a bar of 0.30 and 0.82 for predicting no change", "least_change_taken_as_resolved": "0.45 eV"}}}, "warnings": ["Nothing tests how far the two crystals would react in time, or whether this interface could be grown. Other faces, endings or oxygen contents can give very different values."], "substrate": {"formula": "CuS2", "space_group": "Pa-3", "lattice_lengths_A": [5.761, 5.761, 5.761], "face": "(100)", "cells_in_the_ending": 1, "outer_planes_before_relaxing": "S₂, Cu₂ at 0.6 Å, S₂ at 1.2 Å, S₂ at 2.9 Å", "on_the_relaxed_bare_face": "each element's outermost atom lies at a depth of 0.0 Å for S and 0.7 Å for Cu", "bare_work_function_eV": 5.3}, "film": {"formula": "Ag", "space_group": "Fm-3m", "lattice_lengths_A": [4.083, 4.083, 4.083], "face": "(100)", "cells_in_the_ending": 1, "outer_planes_before_relaxing": "Ag, Ag at 2.0 Å", "note": "The lattice lengths are the unstrained crystal's, and the bare levels the strained film's.", "bare_work_function_eV": 4.33}, "fit": "4 cells of Ag(100) on 1 of CuS₂(100), with [01-1] along [010], in 33.2 Å² and 48 atoms; the film is strained by −0.2% and −0.2% in the plane and +0.2% along its normal", "values": {"work_of_separation_J_per_m2": 1.2, "shortest_distance_across_A": 2.57, "contact_potential_eV": -0.97}, "standard_errors": {}, "definitions": {"work_of_separation_J_per_m2": "The energy to part the interface into two relaxed slabs, with the film still strained.", "shortest_distance_across_A": "The shortest distance between an atom of the substrate and one of the film.", "contact_potential_eV": "The film's work function less the substrate's, on the bare faces that join."}, "search": ["the learned potential PET-MAD, with D3's dispersion, relaxed 32 placings, and has a work of separation of 1.33 J/m² for this one", "CuS₂ ends, before relaxing and in one cell of its face, in S₂, Cu₂ at 0.6 Å, S₂ at 1.2 Å, S₂ at 2.9 Å"], "other_endings": [], "bonding": "shortest distance across 2.57 Å (Ag–S, the film's atom first); contacts within 1.17 times their covalent radii and 0.7 Å of both atoms' shortest: Ag–S 12.1 per nm² at 2.57–2.75 Å, Ag–Cu 6.0 per nm² at 2.86 Å", "structure": {"cell_A": [[5.761, 0.0, 0.0], [0.0, 5.761, 0.0], [0.0, 0.0, 35.84]], "symbols": "S S Cu Cu S S S S Cu Cu S S S S Cu Cu S S S S Cu Cu S S Ag Ag Ag Ag Ag Ag Ag Ag Ag Ag Ag Ag Ag Ag Ag Ag Ag Ag Ag Ag Ag Ag Ag Ag", "substrate_atoms": 24, "positions_from_the_learned_potential_A": [[3.49, 3.61, 6.86], [5.15, 0.73, 6.86], [5.65, 2.95, 7.65], [2.98, 0.07, 7.65], [2.28, 2.37, 7.93], [0.6, 5.25, 7.93], [3.48, 5.16, 9.84], [5.16, 2.27, 9.83], [0.02, 5.76, 10.34], [2.85, 2.88, 10.34], [2.29, 0.59, 10.96], [0.59, 3.47, 10.96], [3.47, 3.47, 12.66], [5.18, 0.59, 12.66], [5.73, 2.88, 13.28], [2.91, 5.76, 13.28], [2.27, 2.28, 13.79], [0.61, 5.16, 13.79], [3.5, 5.21, 15.62], [5.15, 2.33, 15.62], [0.01, 0.06, 15.95], [2.86, 2.94, 15.95], [2.23, 0.66, 16.72], [0.66, 3.54, 16.72], [1.46, 0.91, 28.98], [0.02, 2.35, 26.97], [1.46, 0.91, 24.91], [0.02, 2.36, 22.87], [1.45, 0.9, 20.83], [5.75, 2.32, 18.85], [4.34, 0.91, 28.98], [2.9, 2.35, 26.97], [4.34, 0.91, 24.91], [2.9, 2.34, 22.88], [4.34, 0.91, 20.83], [2.92, 2.36, 18.76], [1.46, 3.79, 28.98], [0.02, 5.23, 26.97], [1.46, 3.79, 24.91], [0.02, 5.22, 22.88], [1.47, 3.78, 20.83], [5.75, 5.25, 18.76], [4.34, 3.79, 28.98], [2.9, 5.23, 26.97], [4.34, 3.79, 24.91], [2.9, 5.24, 22.88], [4.33, 3.8, 20.83], [2.92, 5.19, 18.85]], "relaxed_positions_A": [[3.49, 3.61, 6.86], [5.15, 0.73, 6.86], [5.65, 2.95, 7.65], [2.98, 0.07, 7.65], [2.28, 2.37, 7.93], [0.6, 5.25, 7.93], [3.48, 5.16, 9.84], [5.16, 2.27, 9.83], [0.02, 5.76, 10.34], [2.85, 2.88, 10.34], [2.29, 0.59, 10.96], [0.59, 3.47, 10.96], [3.46, 3.48, 12.64], [5.18, 0.59, 12.64], [5.73, 2.89, 13.26], [2.91, 5.77, 13.26], [2.27, 2.29, 13.79], [0.61, 5.17, 13.79], [3.51, 5.22, 15.6], [5.14, 2.34, 15.6], [0.02, 0.05, 15.97], [2.86, 2.93, 15.97], [2.24, 0.69, 16.7], [0.64, 3.57, 16.7], [1.45, 0.9, 28.97], [0.01, 2.34, 26.96], [1.46, 0.9, 24.9], [0.01, 2.35, 22.87], [1.45, 0.9, 20.84], [5.77, 2.31, 18.85], [4.33, 0.9, 28.97], [2.9, 2.34, 26.96], [4.34, 0.9, 24.9], [2.9, 2.34, 22.87], [4.35, 0.9, 20.83], [2.93, 2.36, 18.78], [1.45, 3.78, 28.97], [0.01, 5.22, 26.96], [1.46, 3.78, 24.9], [0.01, 5.22, 22.87], [1.46, 3.78, 20.84], [5.74, 5.24, 18.78], [4.33, 3.78, 28.97], [2.9, 5.22, 26.96], [4.34, 3.78, 24.9], [2.9, 5.23, 22.87], [4.33, 3.78, 20.83], [2.9, 5.19, 18.85]], "largest_force_eV_per_A": 0.034}, "run_times": ["structure search with the learned potential PET-MAD and D3 (48 atoms): 187 s on 16 vCPUs (AMD EPYC).", "r²SCAN+rVV10 relaxation of a slab in our DFT code, 3 runs (24 to 48 atoms): 24 to 105 s each on 16 vCPUs (AMD EPYC).", "r²SCAN+rVV10 single point of a slab in our DFT code, 3 runs (24 to 48 atoms): 15 to 100 s each on 16 vCPUs (AMD EPYC)."]}